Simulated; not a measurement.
{"formula": "ZrTa2Nb", "space_group": "P4/mmm", "property": "relaxed structure and formation energy", "method": {"name": "r²SCAN", "program": "dft", "known_error": "On alloys and other crystals with few anions or none in our tests, it missed measured formation enthalpies by 0.05 eV per atom and volumes by 1.5% on average. Its competing phases and elements may have used any of our builds. Put on one zero, their energies agreed within 0.13 meV per atom in nine of ten, but about one magnetic run in fifty ended in another state."}, "notes": ["A learned potential took the relaxation's first steps, and DFT finished it. No distortion of lower symmetry was looked for, except any that an order of spins or orbitals brings, so the crystal may be unstable against one.", "The values with spin–orbit coupling rest on a further run, with no atom moved. All the others leave it out.", "The hull is built from a list of measured and predicted phases of these elements, in the same method. Most of those were relaxed by a learned potential and then loosely by DFT, which in a few left the potential's cell as it was.", "In our tests the cohesive energies of 22 transition metals missed by 0.4 eV per atom on average, and a compound carries its elements' errors in proportion.", "The states at the Fermi level are averaged over about 0.1 eV.", "The formation energy is relative to ω-Zr (lower in r²SCAN than its usual form), bcc Ta and bcc Nb.", "Our list of phases has no other structure of this formula, so none was compared."], "structure": {"cell": {"a": 3.338, "c": 6.935}, "sites": [["Zr", "1a", 0, 0, 0], ["Ta", "2h", 0.5, 0.5, 0.277], ["Nb", "1b", 0, 0, 0.5]], "relaxed_in": "r²SCAN", "before_relaxation": {"source": "a calculated one from the Alexandria database", "space_group": "P4/mmm", "cell": {"a": 3.354, "c": 6.915}, "sites": [["Zr", "1a", 0, 0, 0], ["Ta", "2h", 0.5, 0.5, 0.2746], ["Nb", "1b", 0, 0, 0.5]]}}, "values": {"formation_energy_eV_per_atom": 0.092, "energy_above_hull_meV_per_atom": 98, "cohesive_energy_eV_per_atom": 6.92, "band_gap_eV": 0.0, "states_at_fermi_level_per_eV_per_atom": 1.37, "unenhanced_sommerfeld_coefficient_mJ_per_K2_per_mol_of_atoms": 3.23, "density_g_per_cm3": 11.74, "volume_Å3_per_atom": 19.32, "magnetic_order": "none", "formation_energy_with_spin_orbit_eV_per_atom": 0.09, "band_gap_with_spin_orbit_eV": 0.0, "states_at_fermi_level_with_spin_orbit_per_eV_per_atom": 1.37, "dimensions_of_bonding": 3, "is_polar": false, "nearest_neighbours_Å": {"Ta–Nb": 2.82, "Zr–Ta": 3.04}, "neighbours": {"Zr": "8 Ta at 3.04 Å, 4 Zr at 3.34 Å and 2 Nb at 3.47 Å", "Ta": "4 Nb at 2.82 Å, 4 Zr at 3.04 Å and 5 Ta (1 at 3.09 and 4 at 3.34 Å)", "Nb": "8 Ta at 2.82 Å, 4 Nb at 3.34 Å and 2 Zr at 3.47 Å"}, "lowest_mixture_of_other_formulas": [{"formula": "Ta2Nb3", "space_group": "C2/m", "share_of_atoms": 0.417, "formation_energy_eV_per_atom": -0.005, "structure_is_by_analogy": true}, {"formula": "Ta", "space_group": "P-42_1m", "share_of_atoms": 0.333, "formation_energy_eV_per_atom": -0.01, "lies_below_the_elements_reference": true, "structure_is_from": "the Materials Project"}, {"formula": "Zr", "share_of_atoms": 0.25}], "energy_above_that_mixture_meV_per_atom": 98}, "notes_on_the_results": {"notes": ["No lower state came from starting with parallel or opposed spins."]}, "run_times": {"relaxation_and_ground_state": ["The learned potential PET-MAD, first guess at the structure, which DFT may not use (4 atoms): 16 s on 4 vCPUs (AMD EPYC).", "r²SCAN single point, 17 runs: from 3 s (4 atoms, 486 k-points, light settings) to 25 s (8 atoms, 216 k-points, spin-polarised, light settings) on 4 vCPUs, summing to 2.6 min.", "r²SCAN relaxation (4 atoms, 486 k-points, 5 steps): 17 s on 4 vCPUs (Intel Xeon).", "r²SCAN relaxation (4 atoms, 2,700 k-points, 5 steps): 7 s on 16 vCPUs (AMD EPYC).", "r²SCAN single point with band energies (4 atoms, 576 k-points, bands at 270 k-points): 17 s on 4 vCPUs (Intel Xeon).", "r²SCAN single point with density of states (4 atoms, 1,728 k-points): 8 s on 4 vCPUs (AMD EPYC).", "r²SCAN+SOC single point with density of states (4 atoms, 1,728 k-points): 19 s on 16 vCPUs (Intel Xeon).", "Together these used 21 vCPU-minutes."]}}